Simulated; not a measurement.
{"title": "Mn dissolved in NbSi₂", "series": ["Guests in NbSi₂, between the sites", "Guests in NbSi₂, on the Nb site", "Guests in NbSi₂, on the Si site", "Mn in silicides, between the sites", "Mn in silicides, on a metal's site", "Mn in silicides, on a non-metal's site"], "method": "Plane-wave PAW DFT in our DFT code, in a neutral periodic cell of the ideal crystal, of fixed size, at 0 K, with no zero-point energy or spin–orbit coupling. The learned potential PET-OMat-S 1.0 proposed starting structures, and gives none of the values. r²SCAN relaxed them with quicker settings: a 2×2×2 k-mesh, a smearing of 0.2 eV, coarser grids, larger cores for a host's late metals, and plane waves that fade out around 390 eV. r²SCAN's energies are single points at those structures, on a 5×5×5 mesh (interpolated from a coarser one) with that cutoff at 510 eV and a search for lower electronic and magnetic states, and are extrapolated from a smearing of 0.1 eV to none. PBEsol, RPBE and optB86b-vdW gave single points on the coarse mesh, with spin only where r²SCAN has moments and with those structures stretched to each one's own lattice, and take r²SCAN's correction for the mesh.", "definitions": "A solution energy is that of putting one guest atom in the crystal, and is positive where that costs energy. The guest comes from face-centred cubic Mn (not the measured α phase), begun antiferromagnetic, whose atoms' moments, in μB, are 3.7 in r²SCAN, 0.8 in PBEsol, 2.1 in RPBE and 1.3 in optB86b-vdW. A removed host atom goes to a reservoir at either of two limits. Each is where the host meets that pure element (body-centred cubic Nb; diamond-cubic Si) or, if that comes first, where the other element's vacancies cost nothing. Each method has its own limits, which are named as in r²SCAN. These are outer bounds, which ignore antisites, the host's other compounds and any that the guest would form. A relaxation volume is by how much the defect would swell the crystal at a fixed shape (which the bulk modulus also assumes), from the cell's pressure. The strain energy is roughly what that swelling would take off the solution energy, and hasn't been taken off. A route's highest saddle includes the making of any vacancy, and so is its activation energy in equilibrium, along its easiest direction. Routes and sites that aren't listed aren't compared, and may be lower.", "known_errors": "These solution energies haven't been checked against measurements. Interstitials' barriers in compounds haven't been checked against measurements. In compounds, activation energies were on average 51% off the measured ones, and 9 of 10 were too high. That misses our mark for the values. In tests, a final mesh 1.6 times as dense moved 9 solution energies by 0.03 eV on average (0.9% of their size, and 0.06 eV at most). Cells of twice the size moved 15 solution energies by 0.05 eV on average (1.4% of their size, and 0.19 eV at most). VASP in our DFT code's place moved 9 solution energies by 0.01 eV on average (0.3% of their size, and 0.03 eV at most).", "doubts": ["Some of these results are doubtful; see the notes after them."], "host": {"name": "NbSi₂", "structure": "CrSi₂ type", "space_group": "P6_222 (180)", "r²SCAN lattice constants, Å": [4.795, 4.795, 6.582], "r²SCAN bulk modulus, GPa": 185, "supercell": "162 sites, at least 13.16 Å from their images", "formation energy, eV per atom": {"r²SCAN": -0.53, "PBEsol": -0.66, "RPBE": -0.53, "optB86b-vdW": -0.53}, "r²SCAN mean Bader charges, e": {"Nb": 0.9, "Si": -0.45}, "r²SCAN chemical potentials, in eV from the pure elements'": {"Nb-rich": {"Nb": 0.0, "Si": -0.8}, "Si-rich": {"Nb": -1.6, "Si": 0.0}}}, "sites": {"on the Nb site": {"solution energy, eV": {"against pure Nb": {"r²SCAN": 1.74, "PBEsol": 1.49, "RPBE": 1.45, "optB86b-vdW": 1.5}, "Nb-rich": {"r²SCAN": 1.74, "PBEsol": 1.49, "RPBE": 1.45, "optB86b-vdW": 1.5}, "Si-rich": {"r²SCAN": 0.14, "PBEsol": -0.49, "RPBE": -0.13, "optB86b-vdW": -0.1}}, "agreement": "r²SCAN, PBEsol, RPBE and optB86b-vdW put its value against pure Nb from 1.45 to 1.74 eV, a spread of 17% of r²SCAN's value.", "in r²SCAN": {"guest's nearest atoms' distances, Å": {"Si": [2.56, 2.56, 2.56, 2.56, 2.7, 2.7, 2.7, 2.7, 2.87, 2.87], "Nb": [3.24, 3.24, 3.24, 3.24]}, "guest's Bader charge, e": 0.47, "guest's Bader volume, Å³": 11.6, "guest's moment, μB": 2.64, "relaxation volume, Å³": -5.2, "guest's moment in the other methods, μB": {"PBEsol": 0.85, "RPBE": 1.72, "optB86b-vdW": 1.25}, "those distances in the perfect crystal, Å": {"Si": [2.61, 2.61, 2.61, 2.61, 2.74, 2.74, 2.74, 2.74, 2.84, 2.84], "Nb": [3.25, 3.25, 3.25, 3.25]}, "guest's distance from the site, Å": 0.0, "largest move of a host atom, Å": 0.06, "strain energy of the fixed cell, eV": 0.01, "atoms around the guest (x y z from it, Å)": "Si -1.20 -0.64 2.17; Si 1.20 0.64 2.17; Si 1.20 -0.64 -2.17; Si -1.20 0.64 -2.17; Si 2.36 -1.31 0.01; Si -2.37 -1.31 -0.01; Si -2.37 1.31 0.01; Si 2.37 1.31 -0.01; Si 0.00 -2.87 0.00; Si 0.00 2.87 0.00; Nb -1.19 -2.07 -2.19; Nb 1.19 -2.07 2.19; Nb 1.19 2.07 -2.19; Nb -1.19 2.07 2.19"}}, "on the Si site": {"solution energy, eV": {"against pure Si": {"r²SCAN": 1.11, "PBEsol": 1.77, "RPBE": 1.26, "optB86b-vdW": 1.46}, "Nb-rich": {"r²SCAN": 0.31, "PBEsol": 0.78, "RPBE": 0.47, "optB86b-vdW": 0.66}, "Si-rich": {"r²SCAN": 1.11, "PBEsol": 1.77, "RPBE": 1.26, "optB86b-vdW": 1.46}}, "agreement": "r²SCAN, PBEsol, RPBE and optB86b-vdW put its value against pure Si from 1.11 to 1.77 eV, a spread of 59% of r²SCAN's value.", "in r²SCAN": {"guest's nearest atoms' distances, Å": {"Si": [2.56, 2.56, 2.66, 2.72, 2.72, 3.16, 3.16, 3.25, 3.26], "Nb": [2.68, 2.68, 2.8, 2.8, 2.85]}, "guest's Bader charge, e": 0.35, "guest's Bader volume, Å³": 11.8, "guest's moment, μB": 3.52, "relaxation volume, Å³": 3.7, "those distances in the perfect crystal, Å": {"Si": [2.56, 2.56, 2.63, 2.84, 2.84, 3.16, 3.16], "Nb": [2.61, 2.61, 2.74, 2.74, 2.84]}, "guest's distance from the site, Å": 0.06, "largest move of a host atom, Å": 0.09, "strain energy of the fixed cell, eV": 0.0, "atoms around the guest (x y z from it, Å)": "Si -1.18 0.62 2.18; Si -0.05 -1.33 -2.18; Si -2.30 -1.33 0.00; Nb 0.00 1.42 -2.28; Nb 1.23 -0.71 2.28; Si 0.06 2.72 0.00; Si 2.39 -1.31 0.00; Nb -2.43 1.41 0.01; Nb 0.00 -2.80 -0.01; Nb 2.46 1.42 0.00; Si -1.18 -1.98 2.17; Si -2.30 -0.03 -2.17; Si 2.42 -0.02 -2.18; Si 1.19 2.10 2.18"}}, "added, as an interstitial": {"solution energy, eV": {"r²SCAN": 2.18, "PBEsol": 1.88, "RPBE": 1.84, "optB86b-vdW": 1.74}, "agreement": "r²SCAN, PBEsol, RPBE and optB86b-vdW put it from 1.74 to 2.18 eV, a spread of 20% of r²SCAN's value.", "in r²SCAN": {"form": "The guest lies off the sites, 1.79 Å from the nearest.", "guest's nearest atoms' distances, Å": {"Si": [2.14, 2.14, 2.14, 2.14], "Nb": [2.67, 2.67, 2.67, 2.67]}, "guest's Bader charge, e": -1.02, "guest's Bader volume, Å³": 12.9, "guest's moment, μB": 0.84, "relaxation volume, Å³": 14.6, "atoms around the guest (x y z from it, Å)": "Si 1.53 0.77 -1.29; Si -1.53 -0.77 -1.29; Si -1.53 0.77 1.29; Si 1.53 -0.77 1.29; Nb -1.25 2.09 -1.07; Nb 1.25 -2.10 -1.07; Nb 1.25 2.10 1.08; Nb -1.25 -2.10 1.08; Nb 0.00 0.00 -3.25; Nb 0.00 0.00 3.26", "strain energy of the fixed cell, eV": 0.05}}}, "compared": {"Nb-rich": {"lowest of these sites": {"r²SCAN": "Si site", "PBEsol": "Si site", "RPBE": "Si site", "optB86b-vdW": "Si site"}, "each route's highest saddle over the guest on its lowest site, eV": {"as an interstitial": {"r²SCAN": 3.69, "PBEsol": 3.02, "RPBE": 3.22, "optB86b-vdW": 2.99}, "by Nb vacancies": {"r²SCAN": 9.96, "PBEsol": 9.17, "RPBE": 8.92, "optB86b-vdW": 8.91}}, "lowest of these routes": {"r²SCAN": "as an interstitial", "PBEsol": "as an interstitial", "RPBE": "as an interstitial", "optB86b-vdW": "as an interstitial"}}, "Si-rich": {"lowest of these sites": {"r²SCAN": "Nb site", "PBEsol": "Nb site", "RPBE": "Nb site", "optB86b-vdW": "Nb site"}, "each route's highest saddle over the guest on its lowest site, eV": {"as an interstitial": {"r²SCAN": 3.86, "PBEsol": 4.29, "RPBE": 3.83, "optB86b-vdW": 3.75}, "by Nb vacancies": {"r²SCAN": 6.92, "PBEsol": 6.49, "RPBE": 6.36, "optB86b-vdW": 6.48}}, "lowest of these routes": {"r²SCAN": "as an interstitial", "PBEsol": "as an interstitial", "RPBE": "as an interstitial", "optB86b-vdW": "as an interstitial"}}}, "notes_on_the_results": {"doubts": ["The route by Nb vacancies has doubts, which its own record lists."]}, "run_times": ["r²SCAN relaxation of the perfect supercell, in our DFT code (162 atoms): 75 s on 16 vCPUs (AMD EPYC).", "r²SCAN single points at the full cutoff, on the fine mesh with a search for lower electronic states, and on the coarse mesh, in our DFT code, 6 runs (162 to 163 atoms): 31 to 46 s each on one H100.", "single points in PBEsol, RPBE, optB86b-vdW, in our DFT code, 4 runs (162 to 163 atoms): 11 to 114 s each on one H100.", "relaxations of a reference crystal or molecule in each functional, in our DFT code, 8 runs (1 to 9 atoms): 6 to 70 s each on 8 vCPUs (AMD EPYC, AMD EPYC 9755).", "a search for single sites' forms with the learned potential PET-OMat-S 1.0, which only proposes structures, 2 runs (162 atoms): 99 to 111 s each on 4 vCPUs (AMD EPYC).", "r²SCAN relaxations of one site, in our DFT code, 2 runs (162 atoms): 591 to 1,257 s each on 8 vCPUs (AMD EPYC 9755, Intel Xeon Platinum 8375C).", "a search for forms and paths with the learned potential PET-OMat-S 1.0, which only proposes structures (163 atoms): 559 s on 8 vCPUs (Intel Xeon).", "a stretch of the search for the lowest path, which is many r²SCAN relaxations and elastic bands, in our DFT code (163 atoms): 442 s on one H100."]}